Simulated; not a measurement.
{"film": "amorphous Si₄O₅N₂", "gas": "H₂", "bond": "Si–N", "reaction": "Si–N + H₂ → Si–H + H–N", "method": "Plane-wave PAW DFT in VASP 6.6.1, at Γ, in fixed periodic cells with one molecule and no spin. The learned potential PET-MAD, with D3(BJ), proposed paths from each bond's roomiest sides, chose the bonds that DFT repeats, and chose the optimiser's steps. r²SCAN+rVV10 converged every minimum and saddle on its own forces at 400 eV, and relaxed down both sides of each saddle. Vibrations, and the energies that an outcome or a doubt quotes, are also at those settings. The other energies are single points at those structures, at 600 eV and with harder PAW datasets for most non-metals, in r²SCAN+rVV10, r²SCAN, rev-vdW-DF2 and PBE0-D3(BJ), of which the last three may prefer other structures. The top and the products were also tried as a triplet and with opposed spins, in r²SCAN+rVV10.", "cells": "The film is modelled by 6 periodic cells, with no surface, which were chosen from 32 for a low energy, a wide gap and few dangling bonds. First learned NEP potentials quenched them from the melt at a median of about 4 K/ps and a chosen density, with springs against gas molecules, and the learned PET-MAD-S 1.6 annealed those. r²SCAN, in an earlier build of our DFT code, then aged each by keeping whichever of over 100 local disturbances lowered it, and r²SCAN+rVV10 relaxed it to zero stress. This record uses 3 of them, with their atoms relaxed again in VASP.", "atoms_in_a_cell": {"N": 20, "O": 50, "Si": 40}, "check_against_measurements": "These reactions missed our check against the literature, which is thin, and covers only H₂O and H₂ at Si–O, Ge–O, Si–Si and Si–N. With zero-point energies, r²SCAN+rVV10's lowest energies of reaction were 0.5 to 1.6 eV under four measured enthalpies, in silica, a sodium silicate and amorphous silicon, with one sign right. That mean error of 1.1 eV, or 530% of their size, misses both our first mark of 35% and the looser 0.3 eV that replaced it. Looking afterwards, we found each measured value between our lowest and typical ones, so these quickly made cells' most strained bonds are probably weaker than those that such measurements see. Only two of three measured orders were right, as H₂ came out harder to free from silicon than from its nitride. Two barriers met their mark of 25% on average, which says little: H₂'s release from silicon was 36% too high, and SiO₂'s typical barrier for H₂O matched a value that a model only extrapolates from the growth of cracks.", "known_errors": "In 14 such reactions of small molecules, all four functionals put the top too low against CCSD(T), by 0.16 to 0.23 eV on average (12 to 18%). So their agreement doesn't bound the error, and a rate may be 10³ to 10⁴ times too high at 25 °C, though tunnelling would raise the true one. Their energies of reaction were 0.03 to 0.05 eV off (4 to 8%). At 26 bonds in films, none of them a sulphide or selenide, our second DFT code agreed in r²SCAN+rVV10 to about 0.01 eV (1 to 2%). So did a 2×2×2 mesh, but for In₂O₃ and silicon's Si–Si, where it was 0.05 to 0.08 eV higher (3 to 13%). The search can miss the molecule's lowest pose near a bond, which leaves a barrier too low. The rest is by the learned potential. In a cell twice as wide, tops moved by 0.05 eV on average (3%) and products by 0.08 eV (13%), mostly down. The choice of random bonds leaves a typical value unsure by about 0.2 eV (11% of a top, and 27% of an energy of reaction), and a lowest value depends on these cells' few most strained bonds. In eight cases of silicon's compounds with no metal, a search with twice the effort moved no lowest or median top or energy of reaction by over 0.07 eV (7% of their mean size).", "definitions": "The molecule H–Y splits across one of the film's bonds M–X, to give M–Y and X–H. Here M is Si, X is N, and Y is the molecule's other H. Energies over the free gas include the strain of making room in a cell of fixed volume, which a surface would spare, and which can outweigh the bonds' own energies in a dense film or for a large molecule. The molecule reacts alone, inside the film. A second molecule, a surface, a charge or a radical can lower the barrier greatly. Other reactions, as where H goes to an atom that isn't bonded to M, weren't searched, and may be easier or end lower. These products too may lie lower once they have moved further apart. The top is the path's highest saddle, and the barrier counts from the lowest minimum found before it, which is usually the intact molecule near the bond or bound to M. Its way through the film to that minimum isn't included, and may be the slower step. The potential also proposed other forms of the molecule and of the products near the path's two ends, and the ways between those and the path weren't followed. The energy of reaction is that of the products' lowest form found. Where the film relaxed lower once the gas was taken away, energies count from that. Rates are for one bond, by harmonic transition-state theory, with no tunnelling or back reaction. Only the molecule, M, X and X's own H vibrate, none more softly than 60 cm⁻¹. A prefactor goes with the barrier as given, and so holds the zero-point term. The rate at 1 bar is the rate once there times the chance that a molecule is there, in equilibrium with an ideal gas, and free energies have each gas at 1 bar. The film needn't last at these temperatures.", "search": "The cells have 179 such bonds. The potential searched 24 at random, and 24 more whose tops or products were their cell's lowest in a quicker look at the rest. At the random ones it found a saddle at 20, other bonds reacting too or instead at 3 and products that didn't last at 1. Those counts aren't DFT's.", "summary_eV": {"the lowest top over the free gas": {"r²SCAN+rVV10": 1.23, "r²SCAN": 1.32, "rev-vdW-DF2": 1.37, "PBE0-D3(BJ)": 1.16}, "the barrier at the bond with the lowest top": {"r²SCAN+rVV10": 0.92, "r²SCAN": 0.89, "rev-vdW-DF2": 0.98, "PBE0-D3(BJ)": 0.9}, "the lowest energy of reaction": {"r²SCAN+rVV10": -1.49, "r²SCAN": -1.45, "rev-vdW-DF2": -1.06, "PBE0-D3(BJ)": -1.71}, "a typical top over the free gas": {"r²SCAN+rVV10": 2.64, "r²SCAN": 2.75, "rev-vdW-DF2": 2.6, "PBE0-D3(BJ)": 2.55, "note": "It's over 3 bonds. M and X stay bonded at 2 of them. A doubt at one of them: The path's own end is only 0.02 eV under its top, so the way on to the products' lowest form may pass higher."}, "a typical barrier": {"r²SCAN+rVV10": 2.7, "r²SCAN": 2.71, "rev-vdW-DF2": 2.63, "PBE0-D3(BJ)": 2.63, "note": "It's over 3 bonds. M and X stay bonded at 2 of them. A doubt at one of them: The path's own end is only 0.02 eV under its top, so the way on to the products' lowest form may pass higher."}, "a typical energy of reaction": {"r²SCAN+rVV10": 1.42, "r²SCAN": 1.52, "rev-vdW-DF2": 1.41, "PBE0-D3(BJ)": 1.31, "note": "It's over 3 bonds. M and X stay bonded at 2 of them."}}, "methods_agree_on": {"the sign of the lowest energy of reaction": true, "the sign of a typical energy of reaction": true, "the order of the bonds' tops": true, "the order of their energies of reaction": true}, "bonds": [{"cell": 1, "atoms_M_and_X": [105, 18], "chosen_for": "being typical", "outcome": "The path has one saddle. M and X stay bonded in the products.", "over_the_free_gas_and_the_bare_film_eV": {"before the top": {"r²SCAN+rVV10": -0.07, "r²SCAN": 0.03, "rev-vdW-DF2": -0.05, "PBE0-D3(BJ)": -0.1}, "top": {"r²SCAN+rVV10": 2.61, "r²SCAN": 2.71, "rev-vdW-DF2": 2.57, "PBE0-D3(BJ)": 2.53}, "products": {"r²SCAN+rVV10": 1.91, "r²SCAN": 2.01, "rev-vdW-DF2": 1.85, "PBE0-D3(BJ)": 1.79}}, "barrier_eV": {"r²SCAN+rVV10": 2.68, "r²SCAN": 2.68, "rev-vdW-DF2": 2.62, "PBE0-D3(BJ)": 2.63}, "r²SCAN+rVV10": {"zero-point_energies_to_add_eV": {"before the top": 0.07, "top": 0.13, "products": 0.29}, "top's_imaginary_wavenumber_with_the_rest_of_the_film_held_per_cm": 1370, "bare_film": {"M's_neighbours_Å": "O 1.63, N 1.71, N 1.72, N 1.75", "X's_neighbours_Å": "Si 1.71, Si 1.74, Si 1.77", "angles_at_X_from_M_degrees": [113, 119], "distances_Å": {"M–X": 1.71}, "Bader_charges": {"M": 3.13, "X": -2.32}, "gap_at_Γ_eV": {"r²SCAN+rVV10": 4.91, "PBE0-D3(BJ)": 6.73}}, "before the top": {"distances_Å": {"M–X": 1.71, "M–Y": 3.85, "Y–H": 0.74, "X–H": 3.47}, "Bader_charges": {"M": 3.13, "X": -2.32, "Y": 0.01, "H": -0.01}, "Y's_neighbours_Å": "H 0.74", "gap_at_Γ_eV": {"r²SCAN+rVV10": 4.95, "PBE0-D3(BJ)": 6.77}}, "top": {"distances_Å": {"M–X": 1.86, "M–Y": 1.67, "Y–H": 1.15, "X–H": 1.22}, "Bader_charges": {"M": 3.1, "X": -2.15, "Y": -0.58, "H": 0.41}, "gap_at_Γ_eV": {"r²SCAN+rVV10": 4.26, "PBE0-D3(BJ)": 5.98}}, "products": {"distances_Å": {"M–X": 1.95, "M–Y": 1.51, "Y–H": 2.05, "X–H": 1.03}, "Bader_charges": {"M": 3.05, "X": -2.04, "Y": -0.69, "H": 0.48}, "Y's_neighbours_Å": "Si 1.51", "gap_at_Γ_eV": {"r²SCAN+rVV10": 4.14, "PBE0-D3(BJ)": 5.9}}, "atoms_about_M_at_the_top_Å": "Si(M) 0.00 0.00 0.00; H(Y) 0.05 -1.66 -0.18; O -0.56 1.57 0.32; N 0.63 -0.29 1.59; N 1.61 0.37 -0.63; H(H) -1.01 -1.40 -0.52; N(X) -1.50 -0.40 -1.02; Si 2.18 0.18 1.00; Si -1.07 -0.78 -2.71; N 0.67 -1.01 -2.83; Si -3.03 0.42 -0.60; O -3.04 0.91 0.95; O -2.82 -2.58 0.58; O -1.72 0.52 -3.49; O -3.20 1.63 -1.69; O -1.25 -3.79 -1.08; O -4.19 -0.72 -0.65; N -1.83 -2.28 -3.21", "rates": {"25 °C": {"log10_prefactor_per_s": 10.8, "log10_rate_once_there_per_s": -34.5, "log10_rate_at_1_bar_per_s": -38.8, "its_range_over_the_methods": [-40.5, -37.5], "free_energy_of_reaction_eV": 2.5}, "400 °C": {"log10_prefactor_per_s": 10.7, "log10_rate_once_there_per_s": -9.3, "log10_rate_at_1_bar_per_s": -13.6, "its_range_over_the_methods": [-14.4, -13.0], "free_energy_of_reaction_eV": 3.01}, "900 °C": {"log10_prefactor_per_s": 10.6, "log10_rate_once_there_per_s": -0.9, "log10_rate_at_1_bar_per_s": -5.1, "its_range_over_the_methods": [-5.5, -4.7], "free_energy_of_reaction_eV": 3.71}}}}, {"cell": 2, "atoms_M_and_X": [85, 2], "chosen_for": "a low top and low products", "outcome": "The path has one saddle.", "over_the_free_gas_and_the_bare_film_eV": {"before the top": {"r²SCAN+rVV10": 0.31, "r²SCAN": 0.42, "rev-vdW-DF2": 0.39, "PBE0-D3(BJ)": 0.26}, "top": {"r²SCAN+rVV10": 1.23, "r²SCAN": 1.32, "rev-vdW-DF2": 1.37, "PBE0-D3(BJ)": 1.16}, "products": {"r²SCAN+rVV10": -1.49, "r²SCAN": -1.45, "rev-vdW-DF2": -1.06, "PBE0-D3(BJ)": -1.71}}, "barrier_eV": {"r²SCAN+rVV10": 0.92, "r²SCAN": 0.89, "rev-vdW-DF2": 0.98, "PBE0-D3(BJ)": 0.9}, "r²SCAN+rVV10": {"zero-point_energies_to_add_eV": {"before the top": 0.13, "top": 0.14, "products": 0.3}, "top's_imaginary_wavenumber_with_the_rest_of_the_film_held_per_cm": 472, "bare_film": {"M's_neighbours_Å": "O 1.61, O 1.63, O 1.64, N 1.84", "X's_neighbours_Å": "Si 1.76, Si 1.84, Si 1.87", "angles_at_X_from_M_degrees": [110, 142], "distances_Å": {"M–X": 1.84}, "Bader_charges": {"M": 3.19, "X": -2.26}, "gap_at_Γ_eV": {"r²SCAN+rVV10": 4.25, "PBE0-D3(BJ)": 6.07}}, "before the top": {"distances_Å": {"M–X": 1.86, "M–Y": 2.55, "Y–H": 0.74, "X–H": 2.41}, "Bader_charges": {"M": 3.19, "X": -2.26, "Y": 0.03, "H": -0.04}, "Y's_neighbours_Å": "H 0.74", "gap_at_Γ_eV": {"r²SCAN+rVV10": 4.35, "PBE0-D3(BJ)": 6.16}}, "top": {"distances_Å": {"M–X": 2.63, "M–Y": 1.85, "Y–H": 0.82, "X–H": 1.77}, "Bader_charges": {"M": 3.14, "X": -2.14, "Y": -0.17, "H": 0.1}, "gap_at_Γ_eV": {"r²SCAN+rVV10": 3.73, "PBE0-D3(BJ)": 5.48}}, "products": {"distances_Å": {"M–X": 3.63, "M–Y": 1.45, "Y–H": 1.81, "X–H": 1.01}, "Bader_charges": {"M": 3.13, "X": -1.99, "Y": -0.68, "H": 0.46}, "Y's_neighbours_Å": "Si 1.45", "gap_at_Γ_eV": {"r²SCAN+rVV10": 4.62, "PBE0-D3(BJ)": 6.46}}, "atoms_about_M_at_the_top_Å": "Si(M) 0.00 0.00 0.00; O 1.11 0.56 -0.97; O 0.50 -0.68 1.36; O -0.83 1.29 0.45; H(Y) 0.31 -1.64 -0.81; H(H) -0.47 -1.50 -1.00; N(X) -2.15 -0.96 -1.19; Si -2.02 1.47 1.53; Si 1.78 -1.59 1.78; O 1.83 -2.67 0.59; Si -2.36 0.16 -2.44; O -0.96 0.38 -3.31; Si -3.28 -2.26 -1.12; N -3.25 1.67 -2.08; O -3.50 -2.71 0.45; O 1.47 -3.93 -1.53; N -3.55 -0.17 -3.62; N -3.05 -3.47 -2.43", "rates": {"25 °C": {"log10_prefactor_per_s": 12.2, "log10_rate_once_there_per_s": -3.3, "log10_rate_at_1_bar_per_s": -15.6, "its_range_over_the_methods": [-17.9, -14.4], "free_energy_of_reaction_eV": -0.89}, "400 °C": {"log10_prefactor_per_s": 12.1, "log10_rate_once_there_per_s": 5.3, "log10_rate_at_1_bar_per_s": -3.2, "its_range_over_the_methods": [-4.2, -2.7], "free_energy_of_reaction_eV": -0.4}, "900 °C": {"log10_prefactor_per_s": 12.0, "log10_rate_once_there_per_s": 8.1, "log10_rate_at_1_bar_per_s": 1.0, "its_range_over_the_methods": [0.4, 1.3], "free_energy_of_reaction_eV": 0.26}}}}, {"cell": 2, "atoms_M_and_X": [90, 4], "chosen_for": "being typical", "outcome": "The path has one saddle. The barrier counts from another minimum of the molecule's, which lies 0.07 eV under the path's start. With the rest of the film held, the reacting atoms have no unstable vibration at the top, so their softest stands in for it, and any rate is rougher. The products' lowest form is 1.06 eV under the path's own end. M and X stay bonded in the products.", "over_the_free_gas_and_the_bare_film_eV": {"before the top": {"r²SCAN+rVV10": -0.13, "r²SCAN": -0.03, "rev-vdW-DF2": -0.1, "PBE0-D3(BJ)": -0.15}, "top": {"r²SCAN+rVV10": 2.57, "r²SCAN": 2.67, "rev-vdW-DF2": 2.61, "PBE0-D3(BJ)": 2.47}, "products": {"r²SCAN+rVV10": 1.5, "r²SCAN": 1.6, "rev-vdW-DF2": 1.52, "PBE0-D3(BJ)": 1.37}}, "barrier_eV": {"r²SCAN+rVV10": 2.7, "r²SCAN": 2.7, "rev-vdW-DF2": 2.71, "PBE0-D3(BJ)": 2.62}, "r²SCAN+rVV10": {"zero-point_energies_to_add_eV": {"before the top": 0.07, "top": 0.15, "products": 0.28}, "bare_film": {"M's_neighbours_Å": "O 1.62, O 1.65, N 1.71, N 1.73", "X's_neighbours_Å": "Si 1.73, Si 1.73, Si 1.81", "angles_at_X_from_M_degrees": [131, 131], "distances_Å": {"M–X": 1.73}, "Bader_charges": {"M": 3.19, "X": -2.29}, "gap_at_Γ_eV": {"r²SCAN+rVV10": 4.25, "PBE0-D3(BJ)": 6.07}}, "before the top": {"distances_Å": {"M–X": 1.73, "M–Y": 5.61, "Y–H": 0.75, "X–H": 4.59}, "Bader_charges": {"M": 3.19, "X": -2.29, "Y": -0.02, "H": 0.02}, "Y's_neighbours_Å": "H 0.75", "gap_at_Γ_eV": {"r²SCAN+rVV10": 4.32, "PBE0-D3(BJ)": 6.14}}, "top": {"distances_Å": {"M–X": 1.89, "M–Y": 1.68, "Y–H": 1.28, "X–H": 1.13}, "Bader_charges": {"M": 3.16, "X": -2.07, "Y": -0.63, "H": 0.42}, "gap_at_Γ_eV": {"r²SCAN+rVV10": 3.96, "PBE0-D3(BJ)": 5.68}}, "products": {"distances_Å": {"M–X": 1.95, "M–Y": 1.53, "Y–H": 3.25, "X–H": 1.02}, "Bader_charges": {"M": 3.12, "X": -2.0, "Y": -0.7, "H": 0.46}, "Y's_neighbours_Å": "Si 1.53", "gap_at_Γ_eV": {"r²SCAN+rVV10": 4.05, "PBE0-D3(BJ)": 5.84}}, "atoms_about_M_at_the_top_Å": "Si(M) 0.00 0.00 0.00; O -0.35 1.55 -0.47; O -1.33 -0.79 -0.60; H(Y) 0.52 -1.53 0.48; N 0.35 0.51 1.62; H(H) 1.37 -1.17 -0.41; N(X) 1.57 -0.23 -1.02; Si 1.81 -0.11 2.23; O 2.99 -0.44 1.13; Si 1.92 -1.04 -2.54; Si 3.37 -0.21 -0.45; O 0.86 -2.22 -2.90; O 1.50 -1.37 3.26; N 3.53 -1.38 -1.79; O 1.83 -0.23 -3.96; O -0.05 -4.23 1.34", "rates": {"25 °C": {"log10_prefactor_per_s": 10.4, "log10_rate_once_there_per_s": -35.2, "log10_rate_at_1_bar_per_s": -38.5, "its_range_over_the_methods": [-40.2, -36.9], "free_energy_of_reaction_eV": 2.08}, "400 °C": {"log10_prefactor_per_s": 10.5, "log10_rate_once_there_per_s": -9.7, "log10_rate_at_1_bar_per_s": -13.5, "its_range_over_the_methods": [-14.3, -12.8], "free_energy_of_reaction_eV": 2.59}, "900 °C": {"log10_prefactor_per_s": 10.4, "log10_rate_once_there_per_s": -1.2, "log10_rate_at_1_bar_per_s": -5.1, "its_range_over_the_methods": [-5.5, -4.7], "free_energy_of_reaction_eV": 3.28}}}, "doubts": ["Some of these results are doubtful; see the notes after them."], "notes_on_the_results": {"doubts": ["The path's own end is only 0.02 eV under its top, so the way on to the products' lowest form may pass higher."]}}, {"cell": 3, "atoms_M_and_X": [78, 13], "chosen_for": "a low top", "outcome": "The path has one saddle. The barrier counts from another minimum of the molecule's, which lies 0.37 eV under the path's start.", "over_the_free_gas_and_the_bare_film_eV": {"before the top": {"r²SCAN+rVV10": -0.13, "r²SCAN": -0.03, "rev-vdW-DF2": -0.13, "PBE0-D3(BJ)": -0.15}, "top": {"r²SCAN+rVV10": 1.39, "r²SCAN": 1.48, "rev-vdW-DF2": 1.53, "PBE0-D3(BJ)": 1.33}, "products": {"r²SCAN+rVV10": -0.07, "r²SCAN": 0.01, "rev-vdW-DF2": 0.22, "PBE0-D3(BJ)": -0.24}}, "barrier_eV": {"r²SCAN+rVV10": 1.51, "r²SCAN": 1.51, "rev-vdW-DF2": 1.66, "PBE0-D3(BJ)": 1.47}, "r²SCAN+rVV10": {"zero-point_energies_to_add_eV": {"before the top": 0.05, "top": 0.15, "products": 0.3}, "top's_imaginary_wavenumber_with_the_rest_of_the_film_held_per_cm": 779, "bare_film": {"M's_neighbours_Å": "N 1.62, O 1.69, N 1.80, N 1.82", "X's_neighbours_Å": "Si 1.69, Si 1.71, Si 1.80", "angles_at_X_from_M_degrees": [88, 129], "distances_Å": {"M–X": 1.8}, "Bader_charges": {"M": 3.09, "X": -2.31}, "gap_at_Γ_eV": {"r²SCAN+rVV10": 3.99, "PBE0-D3(BJ)": 5.8}}, "before the top": {"distances_Å": {"M–X": 1.8, "M–Y": 4.94, "Y–H": 0.75, "X–H": 4.16}, "Bader_charges": {"M": 3.09, "X": -2.31, "Y": -0.01, "H": 0.01}, "Y's_neighbours_Å": "H 0.75", "gap_at_Γ_eV": {"r²SCAN+rVV10": 4.03, "PBE0-D3(BJ)": 5.85}}, "top": {"distances_Å": {"M–X": 2.25, "M–Y": 1.72, "Y–H": 0.89, "X–H": 1.53}, "Bader_charges": {"M": 3.09, "X": -2.17, "Y": -0.39, "H": 0.24}, "gap_at_Γ_eV": {"r²SCAN+rVV10": 4.15, "PBE0-D3(BJ)": 5.96}}, "products": {"distances_Å": {"M–X": 3.0, "M–Y": 1.47, "Y–H": 2.91, "X–H": 1.02}, "Bader_charges": {"M": 3.04, "X": -1.98, "Y": -0.69, "H": 0.44}, "Y's_neighbours_Å": "Si 1.47", "gap_at_Γ_eV": {"r²SCAN+rVV10": 4.2, "PBE0-D3(BJ)": 5.96}}, "atoms_about_M_at_the_top_Å": "Si(M) 0.00 0.00 0.00; N 0.01 1.59 -0.26; O -1.10 -1.22 -0.05; H(Y) 1.19 -0.12 1.24; H(H) 0.44 -0.07 1.72; N 1.20 -0.86 -1.03; N(X) -1.06 0.12 1.98; Si -1.70 -1.32 1.48; Si 1.95 0.14 -2.13; Si 2.15 -2.03 -0.23; O 1.34 -2.69 1.00; Si -0.95 1.36 3.07; O -0.96 -2.56 2.28; Si 0.63 -2.68 2.49; O 1.22 -1.42 3.36; N 3.66 -1.34 0.45; O -3.26 -1.66 1.43; O 0.61 1.74 3.47; O -1.78 2.66 2.50; O 3.21 0.18 3.42; N -1.24 0.90 4.76", "rates": {"25 °C": {"log10_prefactor_per_s": 9.5, "log10_rate_once_there_per_s": -16.1, "log10_rate_at_1_bar_per_s": -18.4, "its_range_over_the_methods": [-20.7, -17.3], "free_energy_of_reaction_eV": 0.53}, "400 °C": {"log10_prefactor_per_s": 9.7, "log10_rate_once_there_per_s": -1.6, "log10_rate_at_1_bar_per_s": -4.5, "its_range_over_the_methods": [-5.6, -4.1], "free_energy_of_reaction_eV": 1.03}, "900 °C": {"log10_prefactor_per_s": 9.6, "log10_rate_once_there_per_s": 3.1, "log10_rate_at_1_bar_per_s": 0.2, "its_range_over_the_methods": [-0.4, 0.5], "free_energy_of_reaction_eV": 1.71}}}}, {"cell": 3, "atoms_M_and_X": [96, 20], "chosen_for": "being typical", "outcome": "The path has 3 saddles. With the rest of the film held, the reacting atoms have no unstable vibration at the top, so their softest stands in for it, and any rate is rougher.", "over_the_free_gas_and_the_bare_film_eV": {"before the top": {"r²SCAN+rVV10": 0.01, "r²SCAN": 0.12, "rev-vdW-DF2": 0.05, "PBE0-D3(BJ)": 0.0}, "top": {"r²SCAN+rVV10": 2.74, "r²SCAN": 2.86, "rev-vdW-DF2": 2.62, "PBE0-D3(BJ)": 2.65}, "products": {"r²SCAN+rVV10": 0.86, "r²SCAN": 0.95, "rev-vdW-DF2": 0.87, "PBE0-D3(BJ)": 0.79}}, "barrier_eV": {"r²SCAN+rVV10": 2.72, "r²SCAN": 2.74, "rev-vdW-DF2": 2.57, "PBE0-D3(BJ)": 2.65}, "r²SCAN+rVV10": {"zero-point_energies_to_add_eV": {"before the top": 0.11, "top": 0.23, "products": 0.28}, "each_step's_start,_saddle_and_end_over_the_path's_start,_at_the_search's_settings,_eV": [[0.0, 2.66, 1.76], [1.76, 2.74, 2.6], [2.6, 2.7, 0.87]], "bare_film": {"M's_neighbours_Å": "O 1.62, O 1.62, N 1.70, N 1.74", "X's_neighbours_Å": "Si 1.72, Si 1.74, Si 1.74", "angles_at_X_from_M_degrees": [115, 126], "distances_Å": {"M–X": 1.74}, "Bader_charges": {"M": 3.2, "X": -2.33}, "gap_at_Γ_eV": {"r²SCAN+rVV10": 3.99, "PBE0-D3(BJ)": 5.8}}, "before the top": {"distances_Å": {"M–X": 1.74, "M–Y": 5.13, "Y–H": 0.74, "X–H": 4.13}, "Bader_charges": {"M": 3.2, "X": -2.33, "Y": 0.0, "H": 0.0}, "Y's_neighbours_Å": "H 0.74", "gap_at_Γ_eV": {"r²SCAN+rVV10": 4.02, "PBE0-D3(BJ)": 5.84}}, "top": {"distances_Å": {"M–X": 1.91, "M–Y": 1.77, "Y–H": 2.05, "X–H": 1.03}, "Bader_charges": {"M": 3.12, "X": -2.01, "Y": -0.68, "H": 0.45}, "gap_at_Γ_eV": {"r²SCAN+rVV10": 3.93, "PBE0-D3(BJ)": 5.66}}, "products": {"distances_Å": {"M–X": 3.32, "M–Y": 1.44, "Y–H": 2.6, "X–H": 1.02}, "Bader_charges": {"M": 3.1, "X": -1.99, "Y": -0.68, "H": 0.46}, "Y's_neighbours_Å": "Si 1.44", "gap_at_Γ_eV": {"r²SCAN+rVV10": 4.12, "PBE0-D3(BJ)": 5.93}}, "atoms_about_M_at_the_top_Å": "Si(M) 0.00 0.00 0.00; O 0.26 1.17 -1.11; O 0.02 -1.35 -1.01; N -1.63 -0.07 0.58; H(Y) 0.26 1.20 1.28; N(X) 1.55 -0.45 1.02; H(H) 2.09 0.40 0.81; Si -0.12 2.73 -0.91; Si 0.98 -0.10 2.73; Si -2.42 1.49 0.63; Si -1.93 -0.19 2.29; Si 2.47 -1.91 0.70; O -0.58 -0.04 3.15; N -1.44 2.87 0.24; O 2.79 -1.84 -0.85; O 1.35 -2.99 1.16; O 1.17 3.51 -0.29; O 1.89 1.03 3.39; N 1.35 -1.60 3.55; O 3.74 -1.92 1.69", "rates": {"25 °C": {"log10_prefactor_per_s": 10.2, "log10_rate_once_there_per_s": -35.8, "log10_rate_at_1_bar_per_s": -42.6, "its_range_over_the_methods": [-44.7, -40.6], "free_energy_of_reaction_eV": 1.45}, "400 °C": {"log10_prefactor_per_s": 10.9, "log10_rate_once_there_per_s": -9.5, "log10_rate_at_1_bar_per_s": -15.4, "its_range_over_the_methods": [-16.4, -14.5], "free_energy_of_reaction_eV": 1.94}, "900 °C": {"log10_prefactor_per_s": 11.0, "log10_rate_once_there_per_s": -0.7, "log10_rate_at_1_bar_per_s": -6.2, "its_range_over_the_methods": [-6.8, -5.7], "free_energy_of_reaction_eV": 2.6}}}}], "run_times": ["r²SCAN+rVV10 relaxation of the film alone, in VASP, 3 runs (110 atoms): 214 to 222 s each on 16 vCPUs (AMD EPYC).", "a search for the reaction's paths with the learned potential PET-MAD and D3(BJ), 3 runs (112 atoms): 3,696 to 5,069 s each on 8 vCPUs (AMD EPYC).", "r²SCAN+rVV10 search for the saddle and its two sides, in VASP, with the learned potential PET-MAD choosing the steps, 5 runs (112 atoms): 1,659 to 5,011 s each on 16 vCPUs (AMD EPYC, Intel Xeon).", "r²SCAN+rVV10 relaxation of the products, in VASP, with the learned potential PET-MAD choosing the steps, 5 runs (112 atoms): 190 to 482 s each on 16 vCPUs (AMD EPYC, Intel Xeon).", "single points in r²SCAN+rVV10, then rev-vdW-DF2, then r²SCAN, then PBE0-D3(BJ), in VASP, 19 runs (2 to 112 atoms): 162 to 2,742 s each on 16 vCPUs (AMD EPYC, Intel Xeon).", "r²SCAN+rVV10 vibrations of the reacting atoms, by finite differences, in VASP, 20 runs (110 to 112 atoms): 565 to 1,834 s each on 16 vCPUs (AMD EPYC, Intel Xeon).", "r²SCAN+rVV10 single points with no spin, opposed spins and as a triplet, in VASP, 10 runs (112 atoms): 344 to 1,166 s each on 16 vCPUs (AMD EPYC, Intel Xeon).", "r²SCAN+rVV10 relaxation of the film once the gas is taken out, in VASP, with the learned potential PET-MAD choosing the steps, 5 runs (110 atoms): 189 to 291 s each on 16 vCPUs (AMD EPYC, Intel Xeon).", "r²SCAN+rVV10 relaxation and vibrations of the free gas, in VASP (2 atoms): 198 s on 16 vCPUs (AMD EPYC)."]}